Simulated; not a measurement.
{"step": "H2* → 2 H*", "covered_by": "H*, 24 in the cell, or 17.7 a nm²", "face": "Mo₃Si(110)", "about": "Part of a network of reactions for the thermal atomic layer deposition of Mo3Si on itself. The slab was cut from the crystal at rev-vdW-DF2's lattice (a = 4.891 Å), and is 6.7 Å thick, with its lowest 44% of atoms held and Si outermost. In rev-vdW-DF2 it had the lowest surface energy of 15 endings of 5 low-index faces that aren't polar, each in its smallest cell, at chemical potentials midway between those of the film's equilibria with its two neighbouring solids. In rev-vdW-DF2's tests of this slab with Cl, CO and an adatom, a finer k-mesh than the energies' moved an energy of adsorption by up to 0.008 eV (0.5%), a wider cell (where the site was the same) by 0.005 eV (0.3%), and more held layers by 0.05 eV (3.1%), where the percentages are of those energies' mean size.", "method": "Plane-wave PAW DFT in our DFT code. rev-vdW-DF2 made the structures and vibrations, from starts that learned potentials proposed, and r²SCAN+rVV10, optB88-vdW and RPBE are single points on those structures. optB88-vdW is close kin to rev-vdW-DF2, so their agreement shows little. RPBE has no dispersion, so it binds large fragments too weakly, to the slab and to each other. A star marks what is adsorbed. Energies are electronic, with no zero-point energy unless they say so. PET-MAD ran with D3 dispersion. The slab is Mo48Si24, with its lowest 32 atoms held, in a cell of 1.35 nm² by 22.5 Å, with a dipole correction. Its k-mesh is 2×2 shifted for structures and 3×3 shifted for energies, which are extrapolated from a Gaussian smearing of 0.2 eV. Each energy had a search for lower electronic states. rev-vdW-DF2's also tested for a magnet, and the other methods have spin only where it found one. In a bond or a structure the slab's atoms are marked (s) and the layer's (l), and z is from the slab's highest atom under the layer alone. Atoms count as bonded within 1.22 times the sum of their covalent radii plus 0.1 Å, and hollows of different stacking aren't told apart. Wavenumbers are with the slab held still, so by the reduced mass the stretch of a bond to one of its atoms is too low, by up to about half where that atom is much the lighter. The layer is held still too, so the stretch of a heavy atom's bond to one of its light atoms can be several times too low. The layer's copies are spectators, and whatever the equation names is added to them. Every structure has that same count, which stay whole on the slab but are arranged anew, and its energy is taken against the layer alone, as its own search arranged it, which needn't be the lowest way. What is added can squeeze the spectators into the rest of a small cell, which can cost more than on a wide face at this coverage. Only a metal atom that is added, bare or in a complex, may bond to spectators, and not if one of its ligands is their like. Any other bond to one counts as another species, and so as another step. Whether such a layer would form, or last at a process's temperature, isn't tested here. Each reactant and product is at its lowest found, in a cell of its own with the whole layer. But H2* was sought by landing the free molecule, so a lower form may lie behind a barrier. A path may pass through such a form, and the values still count from the given one.", "the_layer_alone_in_rev-vdW-DF2": {"copies_by_their_bonds": {"H to 3 Mo": 8, "H to 1 Mo": 8, "H to 1 Si": 8}}, "search": "The learned potential PET-MAD began 18 scans and 40 guesses with the bonds half made, tried tops in 64 further arrangements of the spectators, and refined the lowest. DFT tried 4 of its lowest paths, and a lower one may exist. Moves between sites, of the spectators too, are taken to be faster than the step.", "known_errors": ["Against 15 barriers of small molecules on Ru, Rh, Ir and NiAl, derived from measurements (three are those of functionals that match molecular beams, one of them RPBE), the mean absolute error was 0.41 eV (46% of the mean size) in rev-vdW-DF2, 0.50 (55%) in r²SCAN+rVV10, 0.35 (39%) in optB88-vdW and 0.16 (18%) in RPBE. On average rev-vdW-DF2 put the 7 from the gas 0.56 eV (77%) too low, the 5 splittings on the surface 0.29 eV (31%) too low and the 3 recombinations 0.28 eV (22%) too high. In rev-vdW-DF2, 29 differences between them of over 0.2 eV (0.87 on average) were 58% off, and 86% had the right sign. So rev-vdW-DF2 missed our pass mark (0.2 eV and 25%, with differences under 50% off and 85% right in sign). RPBE met it. Trends between faces are barely tested. No measured case had a halogen, a precursor or a large ligand, or was on Mo or a silicide.", "That check is of clean faces. Among spectators only two values were checked, water's binding among O on Ru and CO's barrier to burning among O on Rh (with 0.44 of a layer, against the measured 0.5), and the mean absolute error was 0.18 eV (20% of the mean size) in rev-vdW-DF2, 0.33 (37%) in r²SCAN+rVV10, 0.18 (21%) in optB88-vdW and 0.27 (30%) in RPBE. These are too few for a pass.", "A lower arrangement may exist. A fragment that is no step's reactant has seldom had such a start.", "Of 161 random states and tops on covered faces, a search twice as long from another seed found one lower by over 0.1 eV for 29 (18%), by 1.12 eV at most, and only a higher one for 25. It found one for 1 of the 2 that had none.", "In 14 random cases with no spin in the narrower cells, VASP's r²SCAN+rVV10 gave the saddles' heights over their two ends within 0.008 eV of this program's on average (1.0% of their mean size), and 0.04 eV at worst."], "outcome": "The top is a saddle that was converged on DFT's forces, with a negative curvature along its mode. DFT relaxations from its two sides gave the structures before and after it. Those could stop at 0.05 eV/Å, so either may be a shelf and no true minimum.", "top_above_the_reactants_eV": {"covered": {"r²SCAN+rVV10": 0.53, "optB88-vdW": 0.62, "RPBE": 0.57}, "clean": {"rev-vdW-DF2": 0.24, "r²SCAN+rVV10": 0.26, "optB88-vdW": 0.25, "RPBE": 0.25}}, "top_above_the_free_molecule_eV": {"covered": {"r²SCAN+rVV10": 0.16, "optB88-vdW": 0.52, "RPBE": 0.56, "signs": "agree"}, "clean": {"rev-vdW-DF2": -0.14, "r²SCAN+rVV10": -0.19, "optB88-vdW": -0.07, "RPBE": 0.09}}, "top_above_the_products_eV": {"covered": {"r²SCAN+rVV10": 0.3, "optB88-vdW": 0.39}, "clean": {"rev-vdW-DF2": 0.04, "r²SCAN+rVV10": 0.1, "optB88-vdW": -0.02, "RPBE": -0.05}}, "reaction_energy_eV": {"covered": {"rev-vdW-DF2": 0.2, "r²SCAN+rVV10": 0.23, "optB88-vdW": 0.24, "RPBE": 0.25, "range": "0.05 eV, 22% of their mean size (0.04 eV without RPBE)", "signs": "agree"}, "clean": {"rev-vdW-DF2": 0.2, "r²SCAN+rVV10": 0.16, "optB88-vdW": 0.27, "RPBE": 0.3}}, "rise_of_the_top_from_the_clean_face_eV": {"r²SCAN+rVV10": 0.35, "optB88-vdW": 0.59, "RPBE": 0.47, "signs": "agree"}, "entrance": "PET-MAD pressed the molecule through the layer onto the slab and lifted it off in several ways, and DFT relaxed only the highest point of the lowest one or two, with the height of its centre held and springs that keep its bonds from stretching far, which can raise it. A point whose layer then moved by over 0.8 Å is passed over, so the easiest way in may be lower. It lay 2.5 Å from the slab, and at 0.06 eV against the free molecule in rev-vdW-DF2. So no clear barrier over the gas was seen, but the potential may hide one further in. The layer moved by up to 0.7 Å in that relaxation, so a point further in may lie higher.", "rates": {"about": "By transition-state theory, at kT/h over the highest in free energy of the top and the two sides, with no tunnelling, diffusion or count of equivalent paths. Where two fragments meet, a constant is per site, and is to be multiplied by both coverages. The adsorbate's atoms vibrate harmonically on a rigid slab, with imaginary modes and those under 50 cm⁻¹ raised to that, which understates the entropy of what is loosely bound. They leave out the layer's own vibrations and the entropy of its arrangements.", "°C": [200, 300, 400], "forward": {"rev-vdW-DF2_zero_point_change_to_the_top_eV": -0.09, "rev-vdW-DF2_prefactor_over_the_top_at_300_°C_per_s": "6.5e+12", "log10_rate_constant_per_s": {"rev-vdW-DF2": [8.0, 8.8, 9.5], "r²SCAN+rVV10": [8.1, 8.9, 9.5], "optB88-vdW": [7.1, 8.2, 8.9], "RPBE": [7.7, 8.6, 9.2], "range": [1.0, 0.7, 0.6], "range_without_RPBE": [1.0, 0.7, 0.6]}}, "backward": {"rev-vdW-DF2_zero_point_change_to_the_top_eV": -0.1, "rev-vdW-DF2_prefactor_over_the_top_at_300_°C_per_s": "1.1e+13", "log10_rate_constant_per_s": {"rev-vdW-DF2": [10.4, 10.9, 11.3], "r²SCAN+rVV10": [10.9, 11.3, 11.6], "optB88-vdW": [9.9, 10.5, 11.0], "RPBE": [10.5, 11.0, 11.4], "range": [1.0, 0.8, 0.6], "range_without_RPBE": [1.0, 0.8, 0.6]}}, "from_the_gas": {"about": "Of an ideal gas that is trapped at every collision, and then either leaves or takes this step, on 15 sites a nm². It assumes a free way to where the path begins, which may be a ready hole in the layer, so the real chance may be orders of magnitude lower.", "collisions_per_site_and_s_at_10_Pa": [57000.0, 52000.0, 48000.0], "log10_chance_per_collision_if_the_way_in_is_free": {"rev-vdW-DF2": [-5.4, -4.8, -4.3], "r²SCAN+rVV10": [-3.7, -3.3, -3.1], "optB88-vdW": [-7.4, -6.5, -5.7], "RPBE": [-7.8, -6.8, -6.0], "range": [4.1, 3.5, 2.9], "range_without_RPBE": [3.7, 3.2, 2.6]}}}, "in_rev-vdW-DF2": {"apart": {"H2*": "H to 1 Mo (×2)", "H*": "H to 1 Si"}, "along_the_path": {"before": {"eV_against_the_top_on_the_structures_mesh": -0.35, "parting_H1–H2_Å": 0.86, "bonded": "H to 1 Mo (×2)"}, "top": {"eV_against_the_top_on_the_structures_mesh": 0.0, "parting_H1–H2_Å": 1.7, "bonded": "H to 1 Mo; H to 1 Mo and 1 Si"}, "after": {"eV_against_the_top_on_the_structures_mesh": -0.05, "parting_H1–H2_Å": 1.88, "bonded": "H to 1 Mo; H to 2 Mo"}}, "at_the_top": {"bonds_to_the_slab_Å": {"H1–Mo(s)": [1.73], "H2–Mo(s)": [1.78], "H2–Si(s)": [1.85]}, "bader_charge_e": -0.56, "bader_charges_e": {"H1": -0.25, "H2": -0.31}, "work_function_eV": {"the_layer_alone": 5.19, "with_it": 5.0}, "wavenumbers_cm-1": "365i 419 535 674 1586 1787", "to_the_nearest_spectators_Å": ["H2–H(l) 2.25", "H2–H(l) 2.27", "H1–H(l) 2.31"], "structure_Å": "H1 0.00 0.00 0.84; H2 1.03 -1.30 0.51; Mo(s) 0.40 -0.29 -0.82; Si(s) 2.76 -1.12 -0.14; H(l) 1.02 -3.49 1.02; H(l) 3.11 -0.77 1.27; H(l) 1.48 1.27 -0.41"}}, "notes": ["Where a top lies below the reactants or the products, the barrier is only the rise to the higher of those."], "doubts": ["Some of these results are doubtful; see the notes after them."], "notes_on_the_results": {"doubts": ["In rev-vdW-DF2 2 of 6 starts of H2* didn't stay as they were. The lowest of those bonded to a spectator, or changed or pushed off one, 0.30 eV below the given state, which may be short-lived.", "In rev-vdW-DF2 2 of 5 starts of H* didn't stay as they were. The lowest of those bonded to a spectator, or changed or pushed off one, 0.29 eV below the given state, which may be short-lived."]}, "run_times": ["a search for a fragment's layers with the learned potential PET-MAD (104 atoms): 1,509 s on 16 vCPUs (AMD EPYC).", "anneals by molecular dynamics, and relaxations with a learned potential, and not DFT (96 atoms): 60 s on one shared H100.", "relaxations with a learned potential, and not DFT (96 atoms): 1 s on one shared H100.", "rev-vdW-DF2 relaxation of a slab in our DFT code, 5 runs (96 atoms): 74 to 132 s each on 16 vCPUs (AMD EPYC, Intel Xeon).", "rev-vdW-DF2 single point on a slab in our DFT code, with a search for lower electronic states, 3 runs (96 to 98 atoms): 33 to 533 s each on 16 vCPUs (AMD EPYC, Intel Xeon).", "a search for a fragment's poses with the learned potential PET-MAD (74 atoms): 199 s on 16 vCPUs (AMD EPYC).", "a search for a step's saddles with the learned potential PET-MAD, 2 runs (74 to 98 atoms): 592 to 766 s each on 16 vCPUs (AMD EPYC).", "a search for a fragment's poses among spectators with the learned potential PET-MAD (98 atoms): 487 s on 16 vCPUs (AMD EPYC).", "rev-vdW-DF2 search for a saddle and its ends in our DFT code, with the learned potential PET-MAD choosing the steps (98 atoms): 1,220 s on 16 vCPUs (AMD EPYC).", "r²SCAN+rVV10 single point on a slab in our DFT code, with a search for lower electronic states, 2 runs (96 to 98 atoms): 184 to 248 s each on 16 vCPUs (AMD EPYC, Intel Xeon).", "optB88-vdW single point on a slab in our DFT code, with a search for lower electronic states, 2 runs (96 to 98 atoms): 57 to 63 s each on 16 vCPUs (AMD EPYC, Intel Xeon).", "RPBE single point on a slab in our DFT code, with a search for lower electronic states, 2 runs (96 to 98 atoms): 45 to 169 s each on 16 vCPUs (AMD EPYC, Intel Xeon).", "rev-vdW-DF2 force constants of an adsorbate by finite differences in our DFT code (98 atoms): 266 s on 16 vCPUs (Intel Xeon)."]}